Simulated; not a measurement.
{"formula": "VRhPd2", "space_group": "Pmmn", "property": "magnetic ground state among collinear orders", "method": {"name": "r²SCAN", "program": "dft", "known_error": "On metals of V to Ni other than oxides and halides in our tests, it told rightly whether a magnet has a net moment or is an antiferromagnet in 82 of 96, made strong magnets' net moments 14% too large on average, and gave moments to 13 of 22 that have no magnetic order. Its competing phases and elements may have used any of our builds. Put on one zero, their energies agreed within 0.13 meV per atom in nine of ten, but about one magnetic run in fifty ended in another state."}, "notes": ["The moments are spins alone, and a site's is that within a sphere whose radius is about 0.4 of its atom's shortest bond.", "Plain r²SCAN's moments in the antiferromagnetic metals that we tested were about right where the measured ones are large, but 1 to 2 μB too high where those are about 2 μB or less. Plain r²SCAN also gives moments, small or large, to many metals that have no magnetic order."], "caution": "Some of these results are doubtful; see the notes after them.", "structure": {"origin_choice": 2, "cell": {"a": 4.312, "b": 5.403, "c": 4.827}, "sites": [["V", "2a", 0.25, 0.25, 0.1491], ["Rh", "2b", 0.25, 0.75, 0.149], ["Pd", "4e", 0.25, 0.5002, 0.6632]], "relaxed_in": "r²SCAN", "starting_structure": "a calculated one from the Alexandria database"}, "values": {"magnetic_order": "antiferromagnetic", "kind_of_order_is_decided_in_this_method": true, "net_moment_μB_per_formula_unit": 0.0, "site_moments_μB": {"V": [0.84, -0.84], "Rh": [0.2, -0.2]}, "list_of_orders": [{"order": "the ground state's order (spins opposed in all of the Rh–V pairs at 2.59 Å, none of the V–V pairs at 3.74 Å, none of the Rh–V pairs at 4.02 Å and all of the V–V pairs at 4.84 Å)", "energy_meV_per_magnetic_atom": -12.4}, {"order": "spins opposed in half of the V–V pairs at 3.74 Å and 2/3 at 4.84 Å (0.1 μB on Rh)", "energy_meV_per_magnetic_atom": -4.2}, {"order": "parallel spins (0.6 μB on V)", "energy_meV_per_magnetic_atom": 0}]}, "ground_state": {"method": "r²SCAN", "program": "dft", "energy_above_hull_meV_per_atom": 60}, "notes_on_the_results": {"notes": ["By their coarse meshes of k-points, the list's energies can be several meV off.", "Spins are parallel out to 4.31 Å, and opposed in all of the V–V pairs at 4.84 Å and in none at 5.40 Å. The spins form (001) layers 1.4 to 3.4 Å apart, two up and two down.", "This is the lowest state found from 21 collinear starts. The list's distances and energies, per V, are from rougher runs with fewer k-points, on the structure relaxed from parallel spins. With the full k-points, and relaxed only where that promised a gain, this state lies 14.0 meV per V below parallel spins. Relaxing this order promised next to no gain, so its structure is the one to which the parallel start relaxed. The list leaves out further states, from +3.6 up."]}}